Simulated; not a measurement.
{"formula": "BaMg2P2", "space_group": "I4/mmm", "property": "refractive index and optical absorption", "method": {"name": "r²SCAN by independent particles, moved to HSE06's gap, without excitons, local fields, phonons or spin–orbit coupling", "program": "dft", "known_error": "In our tests on 54 crystals with direct gaps over 1.2 eV, it missed the refractive index measured below the gap by 3% on average, while Abbe numbers were about a quarter too high, and absorption near the edge was often only half the measured."}, "notes": ["The onsets share the error of HSE06's gap. In our tests on 150 semiconductors to which it gave 1 to 4 eV, HSE06 missed the measured gap by 0.3 eV on average, and was up to about 1 eV too narrow in ionic ones."], "caution": "Some of these results are doubtful; see the notes after them.", "values": {"refractive_index_at_long_wavelengths": 2.78, "electronic_permittivity": 7.73, "refractive_index_at_589_nm": 3.28, "refractive_index_at_589_nm_by_polarisation": {"across c": 3.22, "along c": 3.37}, "birefringence_at_long_wavelengths": 0.109, "birefringence_at_589_nm": 0.149, "abbe_number": null, "onset_of_direct_absorption_at_1_per_μm_eV": 2.12, "onset_above_band_gap_eV": 0.82, "onset_of_direct_absorption_at_10_per_μm_eV": 2.81, "direct_absorption_at_589_nm_per_μm": 0.57, "efficiency_of_an_ideal_solar_cell_0.5_μm_thick_by_direct_absorption_percent": 11.2}, "structure": {"cell": {"a": 4.238, "c": 13.441}, "sites": [["Ba", "2a", 0, 0, 0], ["Mg", "4d", 0, 0.5, 0.25], ["P", "4e", 0, 0, 0.3596]], "relaxed_in": "r²SCAN", "starting_structure": "a calculated one from the Alexandria database"}, "ground_state": {"method": "r²SCAN", "program": "dft", "energy_above_hull_meV_per_atom": 31, "magnetic_order": "none"}, "notes_on_the_results": {"notes": ["Every transition is moved up by 0.31 eV, which makes the least direct gap 1.94 eV, as in HSE06. The band gap in HSE06 is 1.31 eV, and without phonons nothing is absorbed between the two.", "The transition across r²SCAN's least direct gap, at Γ, is forbidden or nearly so: its Kane energy 2|p|²/m is under 0.01 eV. The first transition at that point whose mean Kane energy is 1 eV or more lies 0.23 eV higher.", "Some polarisation reaches 1 per μm at 2.11 eV, and at 2.22 eV all of them do, a spread of 0.10 eV. By axis, it is first reached at 2.11 eV across c and 2.22 eV along c.", "Up to 9 eV, the mean ε₂, smoothed by 0.1 eV, has peaks of 14 at 4.6 eV and 15 at 5.3 eV.", "Light of 589 nm lies above the direct gap, so the index there is the real part of a complex one, which we haven't tested and which can change fast with the wavelength. The mean index rises by 0.3179 from 656 to 486 nm, for an Abbe number of 7.2, which doesn't count, since the crystal absorbs at or near those wavelengths.", "Sunlight (AM1.5G) offers 35.6 mA/cm² above the band gap of 1.31 eV, of which a film 500 nm thick on a mirror, with no reflection at its front, absorbs 12.4 by direct transitions. With only the radiative loss of a perfect absorber with that gap, a film's efficiency would be 11.2%. With so indirect a gap a real film also absorbs with a phonon's help, as silicon does, and could be far more efficient.", "The remaining notes are on the crystal's structure and ground state.", "The crystal lies 31 meV per atom above another structure of this formula, one from the Materials Project in space group P-3m1.", "At its size, the gap in r²SCAN is typically 20 to 40% too narrow, by our tests, and can be under half the real one."]}, "run_times": {"this_property": ["HSE06 single point with band energies (5 atoms, 147 k-points, bands at 4 k-points): 12 s on 16 vCPUs (AMD EPYC).", "r²SCAN single point with independent-particle optics (5 atoms, 147 k-points, 48 bands, k·p interpolation between the k-points): 24 s on 4 vCPUs (AMD EPYC).", "r²SCAN single point with independent-particle optics (5 atoms, 147 k-points, 1 k-point for the optics, 15 empty bands): 6 s on 4 vCPUs (AMD EPYC).", "Together these used 5.2 vCPU-minutes."]}}